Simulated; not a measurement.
{"material": "amorphous W₇₆Zr₂₄", "nominal_atomic_percent": {"W": 76.0, "Zr": 24.0}, "how_its_cells_were_made": "The learned potential PET-MAD-S 1.6 cooled 6 melts of about 100 atoms (starting temperature 2800 to 3300 K) at 24 to 230 K/ps, with its pressure corrected to DFT's, to 45% of their starting temperature, and then to 300 K in a few ps. VASP, in r²SCAN at one k-point, without spin, then relaxed each glass's atoms and volume at 0 K. So fast a quench leaves more disorder than a real glass has, and the composition may really crystallise or unmix.", "cell": "Number 4 of 6. One cell's values scatter about the glass's.", "atoms_in_the_cell": {"W": 76, "Zr": 24}, "structure": {"method": "A learned potential's quench, relaxed in r²SCAN by VASP.", "cubic_cell_side_angstrom": 12.171, "positions_angstrom": {"W": [[2.66, 10.63, 11.82], [7.25, 10.83, 0.57], [5.2, 11.58, 11.31], [10.3, 2.65, 2.52], [5.37, 1.05, 4.26], [0.97, 5.56, 10.53], [6.52, 3.3, 9.17], [9.76, 11.32, 11.58], [11.61, 10.81, 7.66], [10.43, 8.25, 7.58], [7.78, 5.61, 10.32], [0.61, 0.5, 11.31], [6.73, 4.46, 5.13], [6.27, 9.97, 7.26], [7.21, 9.2, 4.58], [7.47, 6.04, 0.92], [11.95, 9.58, 3.14], [2.25, 7.95, 11.28], [10.46, 0.69, 6.52], [6.05, 4.26, 11.84], [6.08, 0.3, 8.73], [10.21, 9.72, 9.68], [6.28, 7.22, 6.02], [6.25, 2.36, 6.55], [2.76, 0.21, 4.73], [6.77, 6.53, 3.45], [9.47, 10.19, 2.05], [4.47, 0.33, 6.83], [11.87, 3.17, 10.17], [6.12, 7.39, 11.1], [7.62, 2.21, 3.57], [5.4, 3.89, 2.81], [9.81, 0.36, 4.02], [7.98, 4.77, 7.66], [4.89, 2.12, 10.8], [3.23, 1.86, 2.76], [8.44, 1.76, 7.99], [3.11, 0.96, 0.24], [1.59, 11.73, 2.1], [3.98, 2.53, 8.36], [2.2, 2.76, 10.51], [0.18, 8.19, 9.58], [8.67, 11.14, 8.17], [3.72, 7.99, 5.97], [6.88, 8.62, 1.84], [2.31, 8.84, 1.61], [2.44, 4.43, 3.12], [10.62, 0.73, 9.38], [9.22, 3.39, 10.08], [3.16, 0.23, 9.62], [8.07, 7.86, 8.53], [7.09, 9.9, 10.05], [4.62, 8.4, 3.43], [11.36, 0.12, 1.75], [5.53, 7.56, 8.5], [4.82, 9.14, 0.26], [4.96, 10.5, 5.05], [10.38, 1.87, 11.98], [10.8, 3.24, 7.84], [1.11, 10.62, 9.62], [7.26, 11.47, 3.3], [0.46, 3.35, 5.89], [0.21, 11.47, 5.01], [1.77, 5.46, 0.78], [4.34, 5.8, 4.43], [8.11, 3.29, 0.79], [8.61, 4.64, 3.03], [3.66, 3.58, 0.72], [11.53, 7.38, 4.52], [1.91, 4.17, 8.12], [7.57, 12.15, 5.89], [0.44, 1.75, 3.88], [8.72, 0.69, 1.5], [2.34, 9.82, 4.09], [2.02, 5.69, 5.78], [1.93, 7.12, 3.55]], "Zr": [[4.42, 6.43, 1.39], [11.74, 4.91, 3.44], [0.77, 2.72, 1.1], [9.83, 9.96, 5.31], [12.02, 9.93, 0.11], [10.39, 6.15, 9.63], [10.44, 4.86, 0.33], [5.91, 1.45, 1.29], [9.0, 6.51, 5.64], [7.74, 0.95, 10.85], [2.52, 10.57, 6.99], [4.39, 11.14, 2.24], [4.8, 5.05, 7.29], [12.01, 7.31, 0.99], [11.84, 5.78, 7.16], [3.41, 2.98, 5.49], [4.14, 9.73, 9.37], [0.73, 8.6, 6.22], [1.19, 1.21, 7.73], [8.98, 8.22, 11.74], [3.98, 5.23, 10.34], [9.46, 7.41, 2.67], [2.55, 7.09, 8.35], [9.53, 3.15, 5.43]]}}, "density": {"method": "The volume that VASP's r²SCAN gave after the learned potential's quench.", "known_error": "Against 31 measured amorphous metals it was 3% high on average, and its root-mean-square error in a change was 9%.", "g_per_cm3": 14.9}, "resistivity": {"method": "Calculated by the Kubo–Greenwood formula, in r²SCAN without spin, by our plane-wave PAW DFT code, at 500 eV on a shifted 3×3×3 mesh. The formula's delta function is broadened to a half-width of 0.1 eV at 1/e of its height. The conductivity is averaged over the axes. The structure is VASP's relaxed one, with no thermal motion, so the temperature enters only by the Fermi function. Spin–orbit coupling, localisation beyond the cell, and a real sample's impurities, voids and surfaces are left out.", "known_error": "It narrowly missed our bar on 93 measured amorphous metals with under 40% of Mn, Fe and Co. It was about 10% low on average, and the root-mean-square error of the logarithm was 26% (32% among films), against 53% for one constant. By a split made afterwards, the 71 that are based on transition metals give 21% against 28%, with 83% of clearly different pairs in the right order, where our bar is 85%. All ten that measure over 300 µΩ cm came out at 0.4 to 0.7 of that. Only one of the 93 held nitrogen, and none was a boride or phosphide of an early transition metal.", "at_300_k_microohm_cm": 148.0, "at_other_broadenings_microohm_cm": {"0.05 eV": 148.0, "0.2 eV": 149.0, "0.4 eV": 143.0}, "notes_on_the_results": {"cautions": ["Among the checked alloys that were calculated at 100 to 200 µΩ cm, one constant did as well as this method (22%), so a small difference from another such alloy may not be real."]}}, "density_of_states": {"method": "Our sums over the same levels, in r²SCAN without spin, by our plane-wave PAW DFT code, each broadened by exp(−x²/s²) with s = 0.15 eV, and counting both spins.", "known_error": "It wasn't checked against measurements. A measured Sommerfeld coefficient is larger than the bare one, by the electrons' coupling to vibrations and spins.", "at_the_fermi_level_per_ev_and_atom": 0.78}, "run_times": ["r²SCAN ground state and Kubo–Greenwood sums in our DFT code (100 atoms): 362 s on 16 vCPUs (AMD EPYC)."]}